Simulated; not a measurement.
{"formula": "Ca2B6O11", "space_group": "P2_1/c", "property": "point defect", "of": {"defect": "V on Ca's site", "site": ["Ca", "4e", 0.4157, 0.1615, 0.6406]}, "method": {"name": "r²SCAN supercell at one k-point, searched from several starting structures in PBEsol, corrected for its size, and set against HSE06's band edges", "program": "VASP 6.6.1, with our DFT code for the band edges and the permittivity, and pydefect 0.10.1 for the correction", "known_error": "Twenty-nine levels of Ti to Cu, nearly all in tetrahedral semiconductors, were 0.2 eV from measured ones on average, but both in gaps of over 3.5 eV were 0.8 too high; formation energies were 0.5 eV off for Schottky and Frenkel pairs, nearly all in halides, and a like calculation of neutral oxygen vacancies was 0.8 eV off."}, "notes": ["Charges from +3 to −3 were calculated, in a supercell of 76 atoms whose images lie 8.6 Å apart. There, at one mean-value k-point, away from Γ, VASP relaxed 46 defect structures with PBEsol, and then, with r²SCAN, the best at each charge that the defect held. A relaxation stops, often at its first step in the second functional, once it is predicted to gain under 4 meV more in the first or 8 meV in the second, and that gain is counted. One that runs out of steps may have up to 50 meV left. The size correction (after Kumagai and Oba) uses a static permittivity of 6.6 to 7.3 by axis.", "The remaining notes are on the crystal's structure and ground state.", "The gap in r²SCAN is typically 20 to 30% too narrow, by our tests."], "structure": {"cell": {"a": 8.568, "b": 10.724, "c": 8.631, "beta": 111.31}, "sites": [["Ca", "4e", 0.0251, 0.0085, 0.2814], ["Ca", "4e", 0.4157, 0.1615, 0.6406], ["B", "4e", 0.0092, 0.2495, 0.9881], ["B", "4e", 0.196, 0.237, 0.3073], ["B", "4e", 0.24, 0.6157, 0.6212], ["B", "4e", 0.2852, 0.6554, 0.1006], ["B", "4e", 0.287, 0.0635, 0.9599], ["B", "4e", 0.4163, 0.08, 0.267], ["O", "4e", 0.0709, 0.1988, 0.1543], ["O", "4e", 0.0803, 0.6527, 0.6261], ["O", "4e", 0.1142, 0.6351, 0.0287], ["O", "4e", 0.1437, 0.195, 0.4448], ["O", "4e", 0.2199, 0.5506, 0.463], ["O", "4e", 0.2239, 0.1241, 0.8075], ["O", "4e", 0.326, 0.5352, 0.7647], ["O", "4e", 0.3458, 0.7264, 0.6376], ["O", "4e", 0.362, 0.1803, 0.3462], ["O", "4e", 0.3983, 0.5582, 0.1378], ["O", "4e", 0.3997, 0.1189, 0.0959]], "relaxed_in": "r²SCAN", "starting_structure": "a calculated one from the Materials Project"}, "values": {"host_band_gap_eV": 7.52, "stable_charges": [3, 2, 1, 0, -2, -3], "transition_levels": [{"charges": "+3/+2", "above_valence_band_eV": 0.23, "below_conduction_band_eV": 7.29}, {"charges": "+2/+1", "above_valence_band_eV": 0.58, "below_conduction_band_eV": 6.95}, {"charges": "+1/0", "above_valence_band_eV": 2.63, "below_conduction_band_eV": 4.89}, {"charges": "0/-2", "above_valence_band_eV": 5.83, "below_conduction_band_eV": 1.69}, {"charges": "-2/-3", "above_valence_band_eV": 6.88, "below_conduction_band_eV": 0.64}], "formation_energy_with_fermi_level_at_valence_band_top_eV": {"+3": -2.51, "+2": -2.28, "+1": -1.7, "0": 0.93, "-1": 7.07, "-2": 12.6, "-3": 19.47}, "formation_energy_with_fermi_level_in_mid_gap_eV": 0.93, "growth_for_these_energies": {"favours_the_defect": "most", "chemical_potentials_from_elements_at_0_K_eV": {"V": -1.04, "Ca": -3.9}, "in_equilibrium_with": ["solid CaB₄O₇ from the Materials Project", "solid VB from the Materials Project", "solid V₃BO₆ from the Materials Project"]}, "unpaired_electrons": {"+3": 0, "+2": 1, "+1": 2, "0": 3, "-2": 3, "-3": 4}, "capture_of_a_carrier": {"charge_before": 1, "captures": "electron", "zero_phonon_line_eV": 4.89, "relaxation_energy_eV": 1.27, "mean_phonon_energy_meV": 86, "huang_rhys_factor": 14.8, "classical_barrier_to_nonradiative_capture_eV": 2.57, "emission_peak_if_radiative_eV": 3.62, "emission_width_at_300_K_eV": 0.81}}, "ground_state": {"method": "r²SCAN", "program": "our DFT code", "energy_above_hull_meV_per_atom": 0, "magnetic_order": "none"}, "notes_on_the_results": {"notes": ["Aligned by the mean electrostatic potential, HSE06's valence-band top lies 0.86 eV below r²SCAN's, and its conduction-band bottom 0.35 eV above r²SCAN's, whose gap is 6.31 eV with the supercell's settings. Unless it is said below, a deep level stays put while those edges move, so its depth changes by that edge's shift.", "The level (0/−2) takes more than one electron at once (negative U), and there the charge −1 lies 0.30 eV higher.", "At a charge of +3, it has 7 O at 1.58 to 2.35 Å, where Ca had 8 O at 2.34 to 2.61 Å (of which 1 O is now 2.97 Å away), and one O atom has moved 1.1 Å towards the defect's site. At a charge of +2, with one unpaired electron and 84% of the atoms' spin on one V, it has 7 O at 1.67 to 2.56 Å, where Ca had 8 O at 2.34 to 2.61 Å (of which 1 O is now 3.22 Å away), and lies 0.3 Å off the site, and one O atom has moved 0.8 Å towards the defect's site. At a charge of +1, with two unpaired electrons and 95% of the atoms' spin on one V, it has 7 O at 2.09 to 2.47 Å, where Ca had 8 O at 2.34 to 2.61 Å (of which 1 O is now 2.99 Å away). At a charge of 0, with three unpaired electrons and 98% of the atoms' spin on one V, it has 7 O at 2.13 to 2.81 Å, where Ca had 8 O at 2.34 to 2.61 Å (of which 1 O is now 2.80 Å away). At a charge of −2, with three unpaired electrons and 98% of the atoms' spin on one V, it has 7 O at 2.05 to 2.73 Å, where Ca had 8 O at 2.34 to 2.61 Å (of which 1 O is now 2.84 Å away), and 2 B atoms have moved 0.9 Å off their sites.", "At a charge of +1 the defect can capture an electron from the conduction-band bottom, which frees 4.89 eV. The atoms then move, by 3.2 amu^½ Å in mass-weighted distance, and give 1.27 eV to phonons, so the emission peaks at 3.62 eV. Of that relaxation, 0.45 eV is the correction for the cell's size, mostly for the ions' polarisation beyond it. The motion and its forces are only those within the cell. By the forces that set off that motion, the phonons' mean energy is 86 meV, and so the Huang–Rhys factor is 15. That makes the band 0.78 eV wide at half its height in the cold, and 0.81 eV at 300 K. The two states' parabolas cross 2.6 eV up, which is the classical barrier to capture without light. Any error in HSE06's gap passes into these energies. Stiff modes rule the phonons' mean energy, so the Huang–Rhys factor is a lower bound. This isn't the light of a transition within V's own d or f shells, which wasn't calculated. The electron is taken from its band's edge, though by this method it first traps itself in this crystal, by 1.54 eV, which would lower the zero-phonon line by as much. In our tests in GaN, this method's emission peaks were 0.15 to 0.9 eV too low.", "At a charge of +3 at least one starting structure didn't settle, or rearranged the whole cell, and is left out. It didn't settle on every site, so a lower one may have been missed. Where V has a partly filled d or f shell, its levels are less sure, since r²SCAN misplaces such a shell. That near the valence-band top, and at so high a charge, (+3/+2) may not lie in the gap at all, given the error of the correction for the cell's size.", "O₂ is taken as no richer than at 1000 K and 1 bar, and all else is at 0 K. With the Fermi level less than 1.70 eV above the valence-band top, or less than 1.22 eV below the conduction-band bottom, its energy is below zero, so it would form until it had pushed the Fermi level back.", "The size correction reaches 2.2 eV, so the energy at a charge of +3 and −3 is less sure. The level (+3/+2) lies inside r²SCAN's own valence band, and would leave the gap if it moved with that edge to HSE06's. The level (+2/+1) lies inside r²SCAN's own valence band, and would leave the gap if it moved with that edge to HSE06's. By this method, the last hole at a charge of +3 and +2 is bound hardly more deeply, if at all, than one that traps itself in the perfect crystal, which gains 0.97 eV with its self-interaction avoided. So it may belong or pass to the host, and those charges may not be stable. By this method, the last electron at a charge of −2 and −3 is bound hardly more deeply, if at all, than one that traps itself in the perfect crystal, which gains 1.54 eV with its self-interaction avoided. So it may belong or pass to the host, and those charges may not be stable. Its structure at a charge of −3 isn't described here, and may differ by bonds that are broken or made. Only the nearest neighbours are listed, so longer bonds may be left out. HSE06 often makes so wide a gap too narrow, by a few tenths of an eV or, in the widest, by over 2 eV, so levels may lie further from one edge or both than is given, and one just inside the true gap may be missed. The edges' error also passes into the formation energies of charged states, and of those with a shallow or localised carrier."]}, "run_times": {"this_property": ["Our DFT code, r²SCAN single point (76 atoms, 16 k-points): 23 s on 16 vCPUs (Intel Xeon).", "Our DFT code, HSE06 single point (76 atoms, 8 k-points): 2.4 min on 32 vCPUs (Intel Xeon).", "Our DFT code, r²SCAN single point with band energies (76 atoms, 36 k-points, bands at 4 k-points): 23 s on 16 vCPUs (Intel Xeon).", "Our DFT code, r²SCAN DFPT Γ-point phonons, permittivity and Born charges with their ground state (76 atoms, 16 k-points, further k-points of its own for the field's response): 12 min on 16 vCPUs (Intel Xeon).", "pydefect, finite-size charge corrections, 45 runs: 1 to 4 s each on 4 vCPUs, summing to 98 s.", "Its runs, timed or not, include those on the perfect crystal, and any on an element, but not those behind its hull of competing phases."]}}